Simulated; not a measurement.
{"subject": "Diffusion of one B adatom on Ag(100)", "series": ["Adatoms on Ag(100), in which the adatom changes", "B adatoms on metals' fcc (100) faces, in which the substrate's metal changes"], "substrate": "The cell has Ag₈₀ and one adatom, in 11.53 × 11.53 Å at 90°, and is 23.7 Å high. It was cut from the fcc crystal (a = 4.077 Å in r²SCAN+rVV10), with close-packed rows along x, and its lowest 32 atoms are held. The clean slab was relaxed in each semilocal method, also from one random shake, which found nothing lower by over 0.02 eV. No other reconstruction was tried, whatever the real face does.", "method": {"r²SCAN+rVV10": "Plane-wave PAW in the DFT code, with a cutoff of 450 eV (the middle of a smooth one), 3 × 3 k-points centred on Γ, Gaussian smearing of 0.15 eV extrapolated to zero, and a dipole correction. Sites and saddles were run without spin, unless a test of each found a lower magnetic state. Each site and saddle is converged to 0.03 eV/Å on DFT's own forces, and each saddle's DFT curvature along its path is negative or nearly zero, unless a doubt says otherwise. Forces had an SCF tolerance of 1e-6 eV an atom, which is looser than the default. Each energy had the default, and the program's search for lower electronic states.", "PBEsol": "Converged in the same way at its own lattice constant (-0.6%), with a cutoff of 420 eV. Its points began at r²SCAN+rVV10's, and it had no search of its own for other sites or paths.", "RPBE": "Converged in the same way at its own lattice constant (+3.3%), with a cutoff of 420 eV. Its points began at r²SCAN+rVV10's, and it had no search of its own for other sites or paths.", "search": "The learned potential PET-MAD-S v1.6.0, corrected to this case's 8 r²SCAN+rVV10 points, proposed the structures. From 4 unlike places it found 1 site and traced 2 paths between sites. Exchange with the surface's atoms isn't covered. Every energy here is DFT's, but which sites a saddle joins, and the stability of each point in other directions, rest on that corrected potential.", "left_out": "The energies have no zero-point or thermal part, and no spin–orbit coupling. The cell is neutral, and the surface has no defects but those named."}, "known_errors": ["Against 87 measured barriers on flat faces, mostly of metals, r²SCAN+rVV10's median error is 26% (0.08 eV), more often too high than too low, which misses our mark of 20%. Between cases that share an adatom or a substrate and differ by over 0.1 eV, it has the right order in 169 of 186 pairs, with a mean error of 47% of the mean difference. The measurements have errors too, and those of different laboratories sometimes differ severalfold. On the 67 that all three have, the median errors are 25% in r²SCAN+rVV10, 26% in PBEsol and 19% in RPBE.", "Against 26 measured adsorption energies of metal atoms, nearly all on metals, r²SCAN+rVV10's median error is 26% (0.53 eV; always guessing the measured median gives 15%), and it binds too strongly in 21. That misses our mark of 10%.", "A harder search from other starts, begun on another potential, was made for 24 random cases of this sort. It changed none of 31 barriers by over 0.03 eV, and 2 more had a value in only one of the searches. Rearranged structures are only met by chance, and it met one over 0.1 eV below the usual search's lowest in 1 of those cases. In one its lowest site was 1.6 eV (20%) higher.", "In 15 random cases on flat metals, two more layers with a finer k-mesh and more vacuum changed barriers by a mean of 0.01 eV (2% of their mean size) and at most 0.03 eV, and adsorption energies by a mean of 0.04 eV (1% or less of their mean size) and at most 0.14 eV. In 1 case the larger cell gave no barrier. In one more the two cells' lowest sites were unlike structures, 2.8 eV apart.", "In 11 random cases on flat metals, a wider cell changed barriers by a mean of 0.01 eV (3% of their mean size) and at most 0.07 eV, and adsorption energies by a mean of 0.04 eV (1% of their mean size) and at most 0.11 eV. In one more the two cells' lowest sites were unlike structures, 1.1 eV apart."], "meanings": "An adsorption energy is from the clean slab and the free atom, and is negative where the atom binds. A barrier for hopping is the highest saddle on the lowest route that was found from the adatom's lowest site to a copy of it, less that site's energy. A structure counts as rearranged, and not as a site, if an atom of the slab has left its place, or if the adatom lies over 2 Å below where it would touch the slab from above (by covalent radii).", "energies_eV": {"adsorption energy": {"r²SCAN+rVV10": -4.235, "PBEsol": -4.854, "RPBE": -3.876}}, "not_found": ["The barrier for hopping in the easiest direction isn't given in r²SCAN+rVV10, PBEsol and RPBE, as r²SCAN+rVV10's lowest route slides a whole endless row of the surface, which only so small a cell allows. That route's top lies 1.02, 1.13 and 0.79 eV above the site."], "agreement_between_methods": ["The adsorption energy spans 0.978 eV among these 3 methods, or 23% of their mean size.", "They agree on the sign of each energy that more than one of them gives."], "sites_and_saddles_in_r²SCAN+rVV10": {"lowest site": {"place": "a fourfold hollow", "nearest_neighbours_A": "4 Ag at 2.16, 1 Ag at 2.35", "height_over_the_clean_slab's_outermost_atom_A": 0.3, "most_displaced_atom_of_the_slab": "Ag, by 0.12 Å", "adatom's_Bader_charge_e": -0.02, "adatom's_Hirshfeld_moment_muB": 0.0, "change_in_the_work_function_eV": 0.12, "atoms_around_the_adatom_A": "B 0.00 0.00 0.00; Ag -1.52 -1.52 -0.24; Ag 1.52 1.52 -0.24; Ag -1.52 1.52 -0.24; Ag 1.52 -1.52 -0.24; Ag 0.00 0.00 -2.35; Ag 2.88 0.00 -2.30; Ag 0.00 2.89 -2.30; Ag 0.00 -2.89 -2.30; Ag -2.89 0.00 -2.30"}, "saddle of the hop, whose barrier isn't given": {"energy_over_the_lowest_site_eV": 1.021, "place": "beneath the surface", "nearest_neighbours_A": "1 Ag at 2.10, 1 Ag at 2.17, 1 Ag at 2.18, 1 Ag at 2.31, 1 Ag at 2.37", "height_over_the_clean_slab's_outermost_atom_A": -0.37, "most_displaced_atom_of_the_slab": "Ag, by 1.08 Å, with its neighbours 1 B at 2.18, 1 Ag at 2.78, 1 Ag at 2.79, 1 Ag at 2.85, 1 Ag at 2.92, 1 Ag at 2.99, 1 Ag at 3.17, 1 Ag at 3.20 Å", "adatom's_Bader_charge_e": -0.04, "adatom's_Hirshfeld_moment_muB": 0.0, "change_in_the_work_function_eV": 0.0, "adatom's_rough_share_of_the_motion_along_the_path": 0.24, "atoms_around_the_adatom_A": "B 0.00 0.00 0.00; Ag 1.59 -1.09 0.85; Ag -0.55 1.02 -1.83; Ag -2.01 0.54 0.64; Ag 0.74 2.15 0.39; Ag -0.38 -1.81 -1.48; Ag 2.38 0.80 -1.50; Ag -1.99 -2.46 0.68; Ag 2.47 -2.04 -1.62; Ag 0.75 -3.66 0.47; Ag 1.00 -0.53 -3.67; Ag -3.38 0.96 -1.74; Ag -1.95 3.39 0.66; Ag -3.30 -1.94 -1.70"}}, "clean_surface": {"work_function_eV": {"r²SCAN+rVV10": 4.29, "PBEsol": 4.39, "RPBE": 4.06}, "top_layer's_d_band_centre_from_the_Fermi_level_eV": {"r²SCAN+rVV10": {"Ag": -4.38}}}, "free_atom": {"moment_muB": {"r²SCAN+rVV10": 1.0, "PBEsol": 1.0, "RPBE": 1.0}}, "notes_on_the_results": {"doubts": ["The saddle of the hop lies beneath the surface."]}, "run_times": ["r²SCAN+rVV10 relaxation of a bulk metal in the DFT code (1 atoms): 8 s on 8 vCPUs (AMD EPYC).", "r²SCAN+rVV10 relaxation of a clean slab (80 atoms): 456 s on 16 vCPUs (AMD EPYC).", "search for sites and paths on the learned potential PET-MAD-S v1.6.0 (81 atoms): 58 s on 8 vCPUs (Intel Xeon).", "r²SCAN+rVV10 single points that steer the search in the DFT code, 2 runs (81 atoms): 16 s each on one H100.", "search for sites and paths on the learned potential PET-MAD-S v1.6.0, corrected to the DFT points so far, 3 runs (81 atoms): 113 to 249 s each on 8 vCPUs (Intel Xeon).", "r²SCAN+rVV10 points that settle a minimum, and its search for lower states, in the DFT code (81 atoms): 58 s on one H100.", "r²SCAN+rVV10 points that settle a saddle, and its search for lower states, in the DFT code (81 atoms): 43 s on one H100.", "r²SCAN+rVV10 single point of a clean slab, with the search for lower states, in the DFT code (80 atoms): 440 s on 16 vCPUs (AMD EPYC).", "r²SCAN+rVV10 states of a free atom in the DFT code (1 atoms): 117 s on 8 vCPUs (AMD EPYC).", "PBEsol relaxation of a bulk metal in the DFT code (1 atoms): 8 s on 8 vCPUs (AMD EPYC).", "PBEsol relaxation of a clean slab, 2 runs (80 atoms): 26 to 237 s each on 16 vCPUs (AMD EPYC).", "PBEsol single point of a clean slab, with the search for lower states, in the DFT code (80 atoms): 247 s on 16 vCPUs (AMD EPYC).", "PBEsol states of a free atom in the DFT code (1 atoms): 43 s on 8 vCPUs (AMD EPYC).", "PBEsol points that settle a minimum, and its search for lower states, in the DFT code (81 atoms): 47 s on one H100.", "PBEsol points that settle a saddle, and its search for lower states, in the DFT code (81 atoms): 42 s on one H100.", "RPBE relaxation of a bulk metal in the DFT code (1 atoms): 8 s on 8 vCPUs (AMD EPYC).", "RPBE relaxation of a clean slab, 2 runs (80 atoms): 24 to 261 s each on 16 vCPUs (AMD EPYC).", "RPBE single point of a clean slab, with the search for lower states, in the DFT code (80 atoms): 280 s on 16 vCPUs (AMD EPYC).", "RPBE states of a free atom in the DFT code (1 atoms): 189 s on 8 vCPUs (Intel Xeon).", "RPBE points that settle a minimum, and its search for lower states, in the DFT code (81 atoms): 46 s on one H100.", "RPBE points that settle a saddle, and its search for lower states, in the DFT code (81 atoms): 40 s on one H100."]}